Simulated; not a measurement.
{"material": "amorphous Si₅₀La₄₀B₁₀ oxide", "nominal_atomic_percent": {"B": 3.64, "La": 14.55, "O": 63.64, "Si": 18.18}, "how_its_cells_were_made": "The learned potential PET-MAD-S 1.6 cooled 6 melts of about 99 atoms (starting temperature 4000 to 4400 K) at 110 to 120 K/ps, with its pressure corrected to DFT's, to 45% of their starting temperature, and then to 300 K in a few ps. VASP, in r²SCAN+rVV10 without spin, then relaxed each glass's atoms and volume at 0 K. Springs kept the hot anions from pairing. So fast a quench leaves more disorder than a real glass has, and the composition may really crystallise or unmix.", "cell": "Number 5 of 6. One cell's values scatter about the glass's.", "atoms_in_the_cell": {"B": 4, "La": 14, "O": 63, "Si": 18}, "structure": {"method": "A learned potential's quench, last relaxed in r²SCAN+rVV10 by our DFT code.", "cubic_cell_side_angstrom": 11.032, "positions_angstrom": {"B": [[2.83, 0.35, 7.49], [3.39, 7.15, 4.3], [2.68, 10.67, 9.83], [10.01, 7.42, 9.66]], "La": [[10.69, 4.58, 10.42], [0.78, 6.06, 2.53], [5.04, 9.15, 7.03], [7.02, 6.29, 8.45], [5.48, 1.94, 5.74], [9.26, 0.88, 4.65], [2.42, 0.2, 4.37], [5.89, 5.48, 2.44], [0.45, 1.01, 0.62], [7.4, 1.27, 1.42], [0.09, 9.97, 7.65], [3.06, 3.08, 8.64], [0.62, 5.51, 6.16], [6.99, 8.6, 0.91]], "O": [[2.97, 5.96, 7.05], [5.42, 6.71, 6.82], [4.75, 10.79, 4.87], [1.5, 9.79, 10.18], [10.19, 8.25, 3.0], [1.28, 5.43, 8.82], [11.0, 10.99, 2.97], [6.06, 0.15, 7.74], [4.8, 4.08, 6.54], [3.53, 2.43, 4.25], [3.77, 3.01, 0.1], [7.84, 7.03, 3.0], [2.68, 10.21, 6.85], [3.71, 7.44, 2.92], [8.25, 4.35, 4.07], [1.85, 6.99, 4.48], [6.87, 10.66, 10.49], [1.56, 4.33, 4.14], [5.15, 1.22, 1.47], [1.06, 7.79, 6.86], [1.86, 2.57, 2.13], [2.98, 0.48, 11.0], [10.72, 9.58, 0.84], [8.15, 5.07, 6.73], [7.39, 8.39, 7.45], [3.95, 5.11, 9.24], [0.02, 1.11, 6.36], [6.81, 9.42, 5.17], [8.62, 10.26, 2.2], [9.31, 2.28, 2.74], [5.17, 1.49, 9.78], [2.92, 7.52, 9.43], [2.23, 0.53, 8.75], [9.52, 2.36, 10.89], [6.92, 0.7, 3.86], [1.65, 5.03, 0.66], [3.46, 4.33, 2.24], [1.39, 2.86, 10.66], [10.01, 2.77, 8.34], [9.95, 8.53, 8.97], [0.95, 9.57, 5.02], [9.2, 6.32, 9.59], [3.82, 9.9, 9.41], [10.09, 3.49, 5.8], [3.45, 8.3, 5.26], [7.37, 3.7, 1.77], [9.06, 10.25, 6.35], [0.03, 7.31, 10.67], [8.92, 7.88, 5.35], [10.25, 0.39, 9.44], [4.13, 5.97, 4.69], [4.25, 8.56, 0.6], [7.74, 1.63, 9.1], [9.9, 4.72, 1.78], [6.31, 6.51, 0.66], [5.87, 9.53, 2.66], [2.92, 10.05, 2.53], [10.22, 6.07, 4.26], [1.24, 3.35, 7.13], [7.77, 2.5, 5.84], [5.57, 8.05, 9.38], [3.47, 1.41, 6.94], [1.82, 8.07, 1.24]], "Si": [[6.47, 0.57, 9.23], [10.14, 9.75, 2.37], [8.47, 3.95, 5.66], [8.8, 3.83, 2.57], [6.06, 10.34, 4.01], [3.26, 8.64, 1.91], [10.9, 2.58, 6.95], [9.15, 7.23, 3.89], [2.67, 3.45, 3.39], [0.82, 8.66, 0.1], [4.31, 1.46, 0.16], [2.76, 6.06, 8.73], [4.16, 8.42, 10.01], [2.42, 3.61, 0.86], [4.4, 5.61, 6.28], [9.33, 1.69, 9.41], [8.08, 8.99, 6.15], [1.78, 8.32, 5.53]]}}, "density": {"method": "The volume that VASP's r²SCAN+rVV10 gave after the learned potential's quench.", "known_error": "It was 4% from the measured density (root mean square) in 45 oxide glasses and dense films.", "g_per_cm3": 4.33}, "thermal_conductivity": {"method": "Calculated by the harmonic theory of Allen and Feldman, in r²SCAN+rVV10 without spin, by our plane-wave PAW DFT code. That relaxed the cell's atoms again at its volume, to 0.003 eV/Å, and found its force constants by perturbation theory, at 500 eV and Γ. They were interpolated to 4×4×4 wavevectors, with the long-ranged forces of the Born charges. A mode's diffusivity sums its couplings to the others by the heat flux, and we gave that sum's delta function a Gaussian's standard deviation of 1.3 meV, which is four spacings of the lower half of the modes. The modes have Bose–Einstein statistics, and the structure is frozen at every temperature. Anharmonicity, the long free paths of sound waves, any electrons' heat and a film's interfaces are left out.", "known_error": "It usually reads low, and it failed its check on films. For about 55 bulk oxide glasses at room temperature, it gave a median 0.8 of the measured value, and 0.65 to 1.1 for eight in ten. About a quarter of those were measured as diffusivities, which we multiplied by our own heat capacities. For 19 oxide and nitride films the median was 0.8 too, but that range was 0.5 to 1.6, and it predicted the changes between one laboratory's films no better than assuming none. In–Zn and In–Ga–Zn oxides read 0.45 to 0.75, and no oxide of Hf or Zr could be checked. Other temperatures are nearly unchecked, and the cold values can be much lower still, as Si₃N₄'s was at 100 K.", "at_300_k_w_per_m_k": 0.612, "along_x_y_and_z_at_300_k_w_per_m_k": [0.564, 0.624, 0.649], "by_temperature_w_per_m_k": {"100 K": 0.341, "150 K": 0.447, "200 K": 0.52, "250 K": 0.573, "300 K": 0.612, "400 K": 0.667, "500 K": 0.701, "600 K": 0.723}}, "dielectric_response": {"method": "Perturbation theory in r²SCAN+rVV10 by our DFT code, on a shifted 2×2×2 mesh, with the ions' part from the harmonic modes at Γ. One soft mode can dominate that part in a cell.", "known_error": "These weren't themselves checked against measurements. In 356 oxide cells both constants were a median 2% above those of a method in VASP, whose static constant erred by about 25% against measured oxides. That one was 1.6 to 1.8 times too high for five of nine films with much La or Zr, and only 0.4 to 0.6 of the four highest measured constants, those of Nb₂O₅, SrTa₂O₆, LaLuO₃ and a bismuth borate.", "electronic_dielectric_constant": 3.13, "static_dielectric_constant": 12.2, "mean_born_charges_e": {"B": 2.31, "La": 4.02, "O": -1.97, "Si": 3.25}}, "run_times": ["r²SCAN+rVV10 relaxation, perturbation theory with a field and Allen–Feldman sums in our DFT code (99 atoms): 645 s on 16 vCPUs (AMD EPYC)."]}